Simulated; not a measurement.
{"formula": "In3TiCl6", "space_group": "P2_1/c", "property": "electric field gradients and quadrupole couplings", "method": {"name": "r²SCAN+U+rVV10 (U = 1.4 eV on Ti)", "program": "dft", "known_error": "In our tests on 74 crystals, none a known magnet or with a U, 83 quadrupole couplings lay typically 10% from the measured ones, but small ones can be far off, and in four salts with nearly degenerate d orbitals Fe's Mössbauer splittings were mostly 1.6 to 3 times too large."}, "notes": ["The gradients are for atoms at rest. Vzz is the tensor's principal value of largest size. A coupling is the size of eQVzz/h, for the isotope's tabulated quadrupole moment Q (Stone, IAEA, INDC(NDS)-0833, 2021). A site's number counts its element's sites in the structure's order.", "Spin–orbit coupling is left out, which can move the gradients at and beside In. In our tests it moved some heavy elements' by next to nothing, and Bi's in Bi₂Se₃ by over half.", "The gradients are those of the magnetic state, whose order, uneven filling of the orbitals or slight distortion can give a site a gradient or an asymmetry that the structure's symmetry forbids. Where it makes a site's atoms differ, the largest is given. An NQR line leaves out the hyperfine field of that order, which would split it.", "The remaining notes are on the crystal's structure and ground state.", "In our tests on five chlorides and bromides, the gap in r²SCAN with a U was up to 1.5 eV too narrow.", "r²SCAN+U+rVV10 can choose the wrong magnetic order, or give one to a crystal that really has none.", "A U can give moments to a compound with one d electron that really has none, as it does the metal SrVO₃, and VO₂, whose ions really pair."], "caution": "Some of these results are doubtful; see the notes after them.", "values": {"sites": {"In1": {"Vzz_1e21_V_per_m2": 4.05, "asymmetry": 0.6, "isotope": "115In", "quadrupole_coupling_size_MHz": 75.6, "highest_NQR_line_MHz": 12.2}, "In2": {"Vzz_1e21_V_per_m2": -4.1, "asymmetry": 0.8, "isotope": "115In", "quadrupole_coupling_size_MHz": 76.5, "highest_NQR_line_MHz": 12.1}, "Ti": {"Vzz_1e21_V_per_m2": 6.94, "asymmetry": 0.12, "isotope": "49Ti", "quadrupole_coupling_size_MHz": 41.4, "highest_NQR_line_MHz": 8.87}, "Cl1": {"Vzz_1e21_V_per_m2": 4.72, "asymmetry": 0.7, "Vzz_axis": "towards a neighbouring Ti", "isotope": "35Cl", "quadrupole_coupling_size_MHz": 9.33, "highest_NQR_line_MHz": 5.03}, "Cl2": {"Vzz_1e21_V_per_m2": 6.99, "asymmetry": 0.49, "Vzz_axis": "towards a neighbouring Ti", "isotope": "35Cl", "quadrupole_coupling_size_MHz": 13.8, "highest_NQR_line_MHz": 7.18}, "Cl3": {"Vzz_1e21_V_per_m2": 4.38, "asymmetry": 0.89, "Vzz_axis": "towards a neighbouring Ti", "isotope": "35Cl", "quadrupole_coupling_size_MHz": 8.65, "highest_NQR_line_MHz": 4.86}}}, "structure": {"cell": {"a": 6.617, "b": 8.523, "c": 10.886, "beta": 117.58}, "sites": [["In", "2a", 0, 0, 0], ["In", "4e", 0.1939, 0.0755, 0.7504], ["Ti", "2d", 0.5, 0, 0.5], ["Cl", "4e", 0.1594, 0.1434, 0.4762], ["Cl", "4e", 0.2754, 0.7325, 0.9109], ["Cl", "4e", 0.4202, 0.0874, 0.2672]], "relaxed_in": "r²SCAN+U+rVV10 (U = 1.4 eV on Ti)", "starting_structure": "a calculated one from the Alexandria database"}, "ground_state": {"method": "r²SCAN+U+rVV10", "program": "dft", "energy_above_hull_meV_per_atom": 6, "magnetic_order": "ferromagnetic", "kind_of_order_is_decided_in_this_method": false}, "notes_on_the_results": {"notes": ["By Löwdin's projections, Cl1's p orbital along the axis of Vzz holds 1.77 electrons, and the two across it 1.83 each on average; Cl2's p orbital along the axis of Vzz holds 1.74 electrons, and the two across it 1.86 each on average; Cl3's p orbital along the axis of Vzz holds 1.77 electrons, and the two across it 1.84 each on average. These counts move charge from anions to cations, so they compare only between sites with like neighbours, and to about 0.03 electron. In our tests an imbalance of under 0.2 electron followed the gradient poorly.", "Where the asymmetry is near 1, Vzz's sign and axis say little.", "The remaining notes are on the crystal's structure and ground state.", "The magnetic order is undecided, since the lowest states are too close to rank with confidence.", "The gap depends on the order: in r²SCAN+U+rVV10 and on the same k-points, another state, with opposed spins and no net moment, has a gap that is 0.13 eV wider.", "The electrons with a U may settle in several states, and this is the lowest that a search found in this cell."]}, "run_times": {"this_property": ["r²SCAN+U+rVV10 single point with electric field gradients (20 atoms, 72 k-points, spin-polarised): 42 s on 16 vCPUs (Intel Xeon).", "r²SCAN+U+rVV10 single point (20 atoms, 72 k-points, spin-polarised): 69 s on 16 vCPUs (Intel Xeon).", "Together these used 30 vCPU-minutes."]}}